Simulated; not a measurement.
{"formula": "Na3SbSe3", "space_group": "P2_13", "property": "effective masses", "method": {"name": "r²SCAN+rVV10 without spin–orbit coupling or phonons, as the bare bands' conductivity masses, averaged over each edge's carriers at 300 K", "program": "The DFT code and BoltzTraP2 26.3.1", "known_error": "We have no test on bands as narrow as its holes', whose masses depend strongly on the functional, and whose real carriers often hop as small polarons, while in our tests the electrons' masses of 12 semiconductors were 8% off HSE06's."}, "notes": ["The distance to the next band is the least at one k-point, among the states within 0.1 eV of the edge.", "Spin–orbit coupling on its heavy atoms can change the masses markedly.", "Coordinates of k are in the reciprocal axes of the conventional cell.", "The remaining notes are on the crystal's structure and ground state.", "The gap in r²SCAN+rVV10 is typically 20 to 30% too narrow, by our tests."], "caution": "Some of these results are doubtful; see the notes after them.", "structure": {"cell": {"a": 8.923}, "sites": [["Na", "4a", 0.0822, 0.0822, 0.0822], ["Na", "4a", 0.3137, 0.3137, 0.3137], ["Na", "4a", 0.8231, 0.8231, 0.8231], ["Sb", "4a", 0.5364, 0.5364, 0.5364], ["Se", "12b", 0.0015, 0.7396, 0.1138]], "relaxed_in": "r²SCAN+rVV10", "starting_structure": "a calculated one from the Materials Project"}, "values": {"electron_mass_mₑ": 1.6, "electron_density_of_states_mass_mₑ": 7.9, "effective_density_of_conduction_states_at_300_K_per_cm3": 5.6e+20, "conduction_bottom_at": "near k = (0.47, 0.4, 0.4)", "distance_to_the_next_conduction_band_eV": 0.0, "hole_mass_mₑ": 4.5, "hole_density_of_states_mass_mₑ": 12, "effective_density_of_valence_states_at_300_K_per_cm3": 1.1e+21, "valence_top_at": "near k = (0.3, 0.3, 0)", "distance_to_the_next_valence_band_eV": 0.0}, "ground_state": {"method": "r²SCAN+rVV10", "program": "dft", "energy_above_hull_meV_per_atom": 0, "magnetic_order": "none"}, "notes_on_the_results": {"notes": ["Two bands meet at the conduction bottom, to within 5 meV.", "HSE06 puts the conduction bottom at R, so the electrons' masses may differ from these."]}, "run_times": {"this_property": ["r²SCAN+rVV10 single point with band energies, 6 runs (28 atoms, 3×3×3 k-mesh): from 19 s (bands at 11 k-points) to 4.9 min (bands at 320 k-points) on 16 vCPUs (AMD EPYC), summing to 16 min.", "r²SCAN+rVV10 single point with band energies (28 atoms, 3×3×3 k-mesh, bands at 2 k-points): 25 s on 4 vCPUs (AMD EPYC).", "BoltzTraP2, band interpolation and Boltzmann transport (28 atoms, 12 bands, 561 irreducible k-points): 15 s on 4 vCPUs (AMD EPYC).", "Together these used 4.2 vCPU-hours."]}}